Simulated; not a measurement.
{"film": "amorphous Ga–Zn oxide (Ga:Zn = 1:5)", "defect": "a doubly ionised oxygen vacancy", "series": "Oxygen vacancies in whole cells of amorphous In–Ga–Zn oxides, from film to film", "method": "Plane-wave PAW DFT in our DFT code, at the one k-point (¼, ¼, ¼) and at the film's own fixed lattice. r²SCAN found the structures, with the middle of a smooth cutoff at 330 eV in the searches and then at 540 eV. HSE06, DD-PBE0 and HISS are single points at those structures, at 510 eV. DD-PBE0 has 1/ε∞ = 0.288 of exact exchange, by the film's calculated ε∞, and HISS is a double range-separated hybrid. An even number of electrons was relaxed without spin, and then tested for a lower magnetic state in r²SCAN, but not in the hybrids. \"HSE06, relaxed\" has each structure converged again in HSE06. The search alone was at the k-point (½, ½, ½). A site is named by the metals about its O in the perfect film. A vacancy's site is the O's place that is left over when all O are matched to those by the least movement. The vacancy was relaxed at every O, and again with each near O halfway into it. Further starts came from a learned potential, which relaxed nine hard shakes at every O, and annealed the 16 lowest sites for 16 ps at up to 900 K. The neutral vacancy was relaxed at every O and about the lowest ionised forms, with metals drawn together, but had no anneal of its own, which may raise the level. A neutral form counts only if it keeps its electrons, though one that gives them to the conduction band may lie lower. A minimum or a hop wasn't kept if its atoms that move over 0.5 Å (16 or more, for a neutral form) form a chain across the cell, and so join their own images. A glass can relax for good when it's disturbed. So at low or limiting minima the defect was undone and the film relaxed, and any gain of over 0.05 eV was added back there, and at each minimum that is nearer to that film than to the first. That test can miss a gain, so a low site may still owe some of its depth to one. It can also find a gain that a form hadn't taken, which puts that form too high. A vacancy's O was put back in its own place and in other holes, 24 of them for the lowest sites. Hops between those minima were then tried in rounds, the likeliest to carry the flow first, by nudged elastic bands, and each saddle was converged and relaxed down both sides. It gets the lesser of their gains, and lies no lower than either. A converged elastic band also joins its own ends, at its top, and a low one that failed to was run longer, with twice the images. A band can step over a narrow saddle or a gain, or pass through a minimum or a hop that spans the cell, and so may join its ends too low. A minimum's chain across the cell was counted from the first film. But once the search had ended, up to two refused minima of charge +2 were tested further, if they lay over 0.05 eV under the lowest and had no chain as counted from a film that had relaxed for good. Each was kept if it stayed that low after more tests for a gain, and also after allowing for its change against plain vacancies in a cell four times as large. A gain that those tests found was also added back at any kept minimum that is nearer to its film than to every earlier one. The long-range barrier is the top of the lowest way that was found from a site to its own periodic image, over the cell's lowest site, without the zero-point energy. The diffusivity D is that of one defect in equilibrium on the whole periodic network, as the mean of three axes. The search aims at the lowest way in any direction, so D is often that of one channel, which repeats from cell to cell. Rates are from harmonic transition-state theory with quantum modes and no thermal expansion, times Skodje and Truhlar's tunnelling factor for a parabolic barrier. A prefactor is one saddle's rate divided by exp(−barrier/kT), so it includes the zero-point energy, which the barrier leaves out. Every method's rate has r²SCAN's prefactor, in which any other mode within 15 cm⁻¹ of zero counts as 15. The modes are the whole cell's, at the search's settings. A site's share of the time includes its vibrations' free energy, and a rate from the lowest site counts only for that site's share. Only the sites and saddles that matter most were converged at 540 eV, and have their own hybrids and modes. The rest keep the search's energies, moved as those moved on average, though a hybrid can reorder them by a few tenths of an eV. A linear fit of ours, of the hybrids' energies to interatomic distances, then picked any further minima of charge +2 that a hybrid might put under the lowest, and up to three of those were converged too. One was passed over if it lay in another relaxed film, or if its own or a neighbour's undoing showed a gain in r²SCAN, or by that fit one of over half its depth in a hybrid. No value is the fit's. It also picked saddles to converge, where their assumed heights made a hybrid's way across seem too low or too high. A step's free energy is never taken as lower than that of either end. Where unconverged minima more than halved D in that way, the weightiest were converged too. A missed hop would make D too low, and a missed deeper site too high. A real film also has rarer and deeper sites than one cell, and other defects that trap, so fewer defects should move more slowly there. A formation energy has the Fermi level at the same method's conduction edge, with the atoms at rest, counts O from ½O₂ and H from ½H₂, and has Kumagai and Oba's correction for a charge's images, as the mean over the cell's converged structures at that charge. The level is the Fermi level at which the lowest forms that were found at the two charges tie, wherever they lie in the cell. It's counted from that edge, so one in the gap is negative. D is the vacancy's, as the net flow of O that it carries, and not a tracer's. D at the edge is for the Fermi level at the conduction edge, if the ionised vacancy freely becomes the cell's lowest neutral one, which is assumed not to move. That one's hops would raise it, and a lower neutral form would lower it. It leaves out the charge +1, and the change in vibrations between those two. In, Ga and Zn count as bonded to O within 2.65, 2.35 and 2.5 Å, and to H within 2.45, 2.2 and 2.25. A bond to O is broken or made if it passes that by 0.15 Å on both sides. Each quantity is over those cells that have it. Without the gains that were added back, r²SCAN's mean barrier in the search would be 1.72 eV and not 1.50.", "film's_making": "The film is modelled by 7 cubic, periodic and stoichiometric cells of 150 atoms, with no surface and no hydrogen of their own. A learned potential cooled each from a melt, at 30 K/ps from 1,900 to 700 K, at no pressure. Most compositions were cooled more slowly, but those like this one then tend to crystallise. 1 more of this film's cells was dropped for beginning to crystallise. r²SCAN relaxed the cells to zero pressure, though a cube keeps a shear stress of about 1 GPa, and aged them: it put a vacancy (neutral, and +2) or a proton at each O, or a hydride beside each metal atom, relaxed, undid that and relaxed again, and kept any form that was over 0.04 eV lower with no O–O or metal–metal bond. A wider search can still find lower ones. A sputtered or ALD film isn't made so, and its structure may differ.", "known_errors": {"sites": "In six cells of different compositions, r²SCAN's search for the ionised vacancy went on with more starts at every O, about 65% more hops and a longer anneal at 1,000 K, which lowered the lowest site in two, by 0.05 and 0.15 eV (2 and 10% of the long-range barrier). None of those cells was of lowered density. A minimum that is nearer to several relaxed films than to the first takes the greatest of their gains, which may be too much. At the search's own sites every method takes r²SCAN's gain, which the lowest has in about a third of the cells. Some of a site's depth in a hybrid may be a gain of the film's that r²SCAN lacks. The remaining tests were of defects at single sites in such films. Forms in five compositions were relaxed again in cells eight times as large, in r²SCAN at the lower cutoff and with no new search. Some bare vacancies then gave their electrons to the band, and fell by 0.4 to 1.5 eV (30% of r²SCAN's gap or more), so the small cell can hold forms that a film wouldn't. They were all three neutral ones whose filled level lay within 0.3 eV of the conduction edge, three of 13 from there to 0.7, and seven of nine at +1 within 0.6, but none of 13 deeper forms. With electrons kept at the defect, 39 levels moved by 0.05 eV (root mean square; 4% of that gap), and 81 formation energies by 0.06, but 20 others, in which more than five atoms move over 0.5 Å, by 0.18 (15%). At the same structures, 16 r²SCAN levels differed in VASP by 0.04 eV, and 40 formation energies by 0.07 (root mean squares; 3 and 5% of the gap). From each method's conduction edge, 29 levels lay on average 0.57 eV higher in r²SCAN than in the RPA with G₀W₀'s edge, and 0.40 higher in HSE06 (19 and 14% of G₀W₀'s gap). DD-PBE0's and HISS's differed from the RPA's by 2 and 5% of it (root mean squares), though their gaps are 17% wider.", "diffusion": "An ionised vacancy's change fills much of so small a cell, so one cell's figures are rough. In six cells of different compositions, r²SCAN's search went on with more starts at every O, about 65% more hops and a longer anneal at 1,000 K. That found a lower way across in three, by 0.10 to 0.32 eV, and moved the barrier by 0.13 eV (root mean square; 9%) and D at 300 °C by 0.9 of a decade. In 12 cells the lowest site and the two weightiest saddles were converged again in a cell eight times as large, in r²SCAN at the lower cutoff and with no new search. The heights of 19 saddles moved by 0.27 eV (root mean square; 19% of the mean barrier), and by up to 0.8, while 5 didn't converge. None of those cells was of lowered density. A minimum that is nearer to several relaxed films than to the first takes the greatest of their gains, which may be too much. At the search's own sites every method takes r²SCAN's gain, which the lowest has in about a third of the cells. Some of a site's depth in a hybrid may be a gain of the film's that r²SCAN lacks. The remaining tests were of single hops in such films. At the full cutoff and with opposite finite differences, 12 hops' r²SCAN prefactors moved by 0.08 of a decade (root mean square; 20%), but the harmonic approximation itself wasn't tested. At the same structures, 31 r²SCAN barriers differed in VASP by 0.05 eV (root mean square; 6%). Against the RPA at the same structures, 36 barriers of defects with H were on average 12% lower in r²SCAN, and 7 to 8% in HSE06 and DD-PBE0, while HISS's scattered by 12%. For 24 of bare vacancies, the root mean square difference was 5% in HSE06 and DD-PBE0, 10% in r²SCAN and 14% in HISS."}, "lab_check": {"sites": "We found no measured thermodynamic level or formation energy of this defect in an amorphous film, so those and their trends with composition are unchecked. In crystalline ZnO, each method makes the vacancy deep, with no stable +1 charge, as is observed. Its filled level's depth there was 32% (1.0 eV) less than its absorption peak's energy in HSE06, which misses our bar of 0.8 eV, and 9 to 11% less in DD-PBE0 and HISS. With no bar set, 53 neutral vacancies' filled levels in amorphous InGaZnO₄ were compared with the mean optical depths of states in two sorts of transistor, which were put down to vacancies only by comparison with DFT. On average HSE06's were 17 and 31% too shallow, DD-PBE0's 36 and 13% too deep, and HISS's within 15%. HSE06's gap of amorphous InGaZnO₄ is 21% under measured ones, and DD-PBE0's and HISS's are 8 to 9% over.", "diffusion": "We found no measured barrier or rate that is known to be this defect's, so these values are unchecked. Models of films' anneals and transistors' drift that were built on like calculations have missed their tests against measurements."}, "density_g/cm³": 5.27, "cells": 7, "the level (+2/0) between a cell's lowest forms, from the conduction edge, in eV": {"cells": 7, "mean": {"HSE06": -0.02, "HSE06, relaxed": -0.04}, "standard_deviation": {"HSE06": 0.18, "HSE06, relaxed": 0.18}, "least": {"HSE06": -0.25, "HSE06, relaxed": -0.26}, "most": {"HSE06": 0.23, "HSE06, relaxed": 0.22}}, "a cell's lowest formation energy at charge +2, with the Fermi level at the conduction edge, in eV": {"cells": 7, "mean": {"HSE06": 2.76, "HSE06, relaxed": 2.78}, "standard_deviation": {"HSE06": 0.33, "HSE06, relaxed": 0.34}, "least": {"HSE06": 2.26, "HSE06, relaxed": 2.27}, "most": {"HSE06": 3.1, "HSE06, relaxed": 3.16}}, "a cell's lowest formation energy at charge 0, with the Fermi level at the conduction edge, in eV": {"cells": 7, "mean": {"HSE06": 2.71, "HSE06, relaxed": 2.71}, "standard_deviation": {"HSE06": 0.2, "HSE06, relaxed": 0.2}, "most": {"HSE06": 2.95, "HSE06, relaxed": 2.94}}, "the long-range barrier at charge +2, in eV": {"cells": 7, "mean": {"HSE06": 1.57, "HSE06, relaxed": 1.58}, "standard_deviation": {"HSE06": 0.12, "HSE06, relaxed": 0.12}, "least": {"HSE06": 1.42, "HSE06, relaxed": 1.42}, "most": {"HSE06": 1.73, "HSE06, relaxed": 1.73}}, "D's activation energy from 100 to 400 °C, in eV": {"cells": 7, "mean": {"HSE06": 1.59, "HSE06, relaxed": 1.59}, "standard_deviation": {"HSE06": 0.14, "HSE06, relaxed": 0.14}, "least": {"HSE06": 1.44, "HSE06, relaxed": 1.44}, "most": {"HSE06": 1.78, "HSE06, relaxed": 1.78}}, "the formation energy at charge +2 at the top of the lowest way of hops across a cell, with the Fermi level at the conduction edge, in eV": {"cells": 7, "mean": {"HSE06": 4.34, "HSE06, relaxed": 4.36}, "standard_deviation": {"HSE06": 0.34, "HSE06, relaxed": 0.34}, "least": {"HSE06": 3.89, "HSE06, relaxed": 3.92}, "most": {"HSE06": 4.7, "HSE06, relaxed": 4.71}}, "log10 of D, in cm²/s, at 100 °C": {"cells": 7, "mean": {"HSE06": -22.4, "HSE06, relaxed": -22.5}, "standard_deviation": {"HSE06": 2.0, "HSE06, relaxed": 2.1}}, "log10 of D, in cm²/s, at 200 °C": {"cells": 7, "mean": {"HSE06": -17.9, "HSE06, relaxed": -17.9}, "standard_deviation": {"HSE06": 1.7, "HSE06, relaxed": 1.7}}, "log10 of D, in cm²/s, at 300 °C": {"cells": 7, "mean": {"HSE06": -14.9, "HSE06, relaxed": -15.0}, "standard_deviation": {"HSE06": 1.5, "HSE06, relaxed": 1.5}}, "log10 of D, in cm²/s, at 400 °C": {"cells": 7, "mean": {"HSE06": -12.9, "HSE06, relaxed": -12.9}, "standard_deviation": {"HSE06": 1.3, "HSE06, relaxed": 1.3}}, "log10 of D at the edge, in cm²/s, at 100 °C": {"cells": 7, "mean": {"HSE06": -24.8, "HSE06, relaxed": -25.0}, "standard_deviation": {"HSE06": 4.2, "HSE06, relaxed": 4.3}}, "log10 of D at the edge, in cm²/s, at 200 °C": {"cells": 7, "mean": {"HSE06": -19.7, "HSE06, relaxed": -19.9}, "standard_deviation": {"HSE06": 3.4, "HSE06, relaxed": 3.5}}, "log10 of D at the edge, in cm²/s, at 300 °C": {"cells": 7, "standard_deviation": {"HSE06": 2.9, "HSE06, relaxed": 3.0}}, "log10 of D at the edge, in cm²/s, at 400 °C": {"cells": 7, "mean": {"HSE06": -14.1, "HSE06, relaxed": -14.2}, "standard_deviation": {"HSE06": 2.6, "HSE06, relaxed": 2.6}}, "r²SCAN's_energy_at_charge_+2_after_a_plain_relaxation,_over_its_cell's_mean,_by_the_metals_about_the_O_eV": {"Zn3": "-0.50, with a standard deviation of 0.55 over 22 sites", "Zn5": "-0.49, with a standard deviation of 0.44 over 11 sites", "Zn4": "-0.13, with a standard deviation of 0.62 over 222 sites", "Ga2Zn2": "0.06, with a standard deviation of 1.10 over 13 sites", "GaZn2": "0.07, with a standard deviation of 0.58 over 94 sites", "GaZn3": "0.12, with a standard deviation of 0.59 over 150 sites", "Ga2Zn": "0.51, with a standard deviation of 0.74 over 29 sites"}}